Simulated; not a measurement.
{"material": "amorphous SiO₂/largely crystalline HfO₂ with an oxide layer of 75% Ti and 25% Ga", "family": "dipole layers between amorphous silica and largely crystalline hafnia", "design": {"dopant": "Ga", "codopant": "Ti", "share": 75}, "added_cations_1e14_per_cm2": {"Ga": 1.81, "Ti": 5.44}, "method": "Learned potentials made this structure. NEP89 quenched the two films, and PET-MAD relaxed them, and then, with every mass set to 25 u, melted the middle of the stack at 5000 K, held it at 3200 K for 4.5 ps, cooled it to 1400 K in 9 ps and then to 100 K, and relaxed it. r²SCAN at 500 eV (PAW, Γ point, dipole correction) then relaxed it for up to 12 steps, towards 0.12 eV/Å. Atoms tagged 0 stayed where the potentials put them, and those tagged 2 moved as one body. The undoped stacks' and crystalline oxides' values were calculated beforehand in the DFT code, with the same PAW files. A threshold shift is the vacuum step of a blank, which is the same stack with a layer of HfO₂, less this stack's.", "check_against_measurements": "This method missed its check: for six elements, differences between mean shifts were 0.32 V off, where 0.25 was allowed and predicting no change gives 0.44. That supports a large change's direction, and not its size. The other quantities are unchecked. No measured shift was compared for Ga. Measured with Ti alone, in other stacks: about +0.25 V for 1 nm of its oxide (Maeng et al., Applied Physics Letters 96, 082905, 2010).", "limits": "There is no silicon channel, gate metal or fixed charge, and the layer was put at the interface by hand. The potentials have no explicit long-range electrostatics. PET-MAD's energies favour large dipoles more than r²SCAN's do, so it probably exaggerates differences between layers. The slab's free faces can set its gap. The melt's height is fixed by an assumed volume for each oxide, which the added thickness mostly repeats.", "note": "This is one small glass. Its step scatters from glass to glass by 0.6 to 1.2 V, depending on the layer, so only the mean of many is a prediction. A state's shares are as the DFT code divides it among the atoms, and another division would give other shares.", "zero_of_the_shifts": "The blank only adds HfO₂ to HfO₂, which should shift nothing, yet its vacuum step lies 0.26 ± 0.05 V from that of the stack with no layer, for an unknown cause. So the zero of these shifts is unsure by about that much, and those from the blank were mostly more negative than the measured ones.", "threshold_shift_of_all_cells_V": {"mean": 0.003, "standard_error": 0.065, "cells": 126, "mean_from_the_stack_with_no_layer": 0.259}, "r2SCAN": {"vacuum_step_hafnia_less_silica_eV": -0.765, "slab_gap_eV": 3.018, "highest_filled_state_shares": {"O": 0.96, "Si": 0.0, "Hf": 0.04, "Ga": 0.0, "Ti": 0.0}, "lowest_empty_state_shares": {"O": 0.23, "Si": 0.01, "Hf": 0.03, "Ga": 0.0, "Ti": 0.74}, "threshold_shift_V": -0.879, "largest_force_left_eV_per_angstrom": 0.105, "dopants": {"Ga": {"effective_coordination_number": 3.96, "oxygen_bond_angstrom": 1.848, "share_of_its_oxygens_on_Si": 0.38, "share_of_its_oxygens_on_Hf": 0.62}, "Ti": {"effective_coordination_number": 4.5, "oxygen_bond_angstrom": 1.898, "share_of_its_oxygens_on_Si": 0.22, "share_of_its_oxygens_on_Hf": 0.83}}, "Si_O_Si_bridges": 40, "oxygens_on_one_Si": 15, "O_O_bonds": 0}, "structure_from_the_learned_potentials": {"cell_angstrom": [10.5, 10.5, 29.0], "elements": "O Si Si O O Si Si O O Si O O Si O O O O O Si O O O O O O O O O Si O O Si O O O Si Si O O O Si O O O Si O O Si O O Si Si Si O Si O O O O Si O O Si Si Si O Si Si O O O O O O Hf O Hf Hf O O O O Hf Hf O Hf O O O O O O Hf Hf O O Hf Hf O O Hf O O Hf Hf O O O O Hf Hf O O Hf O O Hf O O O O O Hf O O Hf O Hf O Hf O O O O Hf O O O Hf O O O O Hf Ga O Ti O O Ti Ti O Ti Ga O O Ti O Ti O O O O O O O O", "tags": "01110100000101101000111101010101000000001111011110100011100101011101100111221122212122111222121122112212222111121121112212121211122222121122112111111111111111111111111", "positions_angstrom": [[0.079, 10.281, 7.791], [9.18, 2.104, 10.92], [5.331, 5.128, 10.815], [1.161, 3.668, 9.969], [1.404, 2.57, 7.587], [7.017, 3.263, 9.239], [5.028, 10.358, 7.155], [2.867, 2.865, 5.477], [10.083, 4.404, 7.81], [9.795, 4.608, 6.199], [2.537, 8.238, 8.559], [8.527, 3.129, 9.828], [1.362, 2.436, 5.965], [7.73, 8.613, 12.347], [6.044, 10.456, 11.155], [9.0, 10.304, 5.632], [7.696, 4.011, 12.955], [5.268, 10.115, 8.734], [1.043, 3.939, 8.387], [8.203, 4.44, 5.848], [8.088, 9.586, 9.476], [5.133, 8.0, 12.828], [2.382, 2.842, 12.317], [0.614, 9.117, 10.104], [4.459, 1.349, 6.851], [1.294, 1.684, 17.772], [0.972, 0.906, 5.575], [2.798, 9.185, 12.471], [0.024, 10.211, 6.153], [1.025, 5.023, 12.282], [4.045, 9.175, 6.622], [6.389, 1.487, 11.534], [6.815, 3.069, 7.631], [0.403, 8.743, 5.632], [2.076, 5.134, 7.992], [9.358, 0.05, 8.843], [3.682, 5.298, 8.214], [0.218, 3.483, 5.438], [10.279, 6.094, 5.749], [7.656, 1.917, 5.512], [3.829, 8.627, 13.58], [0.216, 2.278, 15.407], [6.571, 6.189, 11.779], [5.656, 2.096, 12.848], [0.621, 7.326, 6.372], [4.097, 5.504, 9.805], [7.993, 1.491, 11.826], [6.452, 9.645, 9.783], [6.078, 8.133, 10.277], [2.228, 7.192, 6.161], [7.987, 5.509, 12.558], [4.264, 2.882, 6.323], [7.805, 0.562, 6.377], [8.265, 0.832, 7.922], [10.495, 2.442, 16.99], [6.095, 2.238, 10.107], [6.48, 4.704, 9.757], [6.435, 10.212, 6.373], [4.238, 3.925, 7.58], [0.207, 6.26, 11.667], [4.31, 6.599, 7.46], [1.005, 6.637, 10.303], [3.308, 7.849, 7.17], [1.159, 3.549, 11.595], [1.098, 7.863, 9.216], [9.916, 0.978, 10.026], [7.058, 3.302, 6.06], [6.38, 7.891, 11.85], [0.18, 7.582, 12.644], [5.545, 3.432, 5.443], [0.199, 7.421, 7.957], [7.814, 1.665, 15.037], [9.344, 7.414, 19.92], [3.076, 7.698, 17.434], [4.239, 3.715, 22.036], [0.357, 3.718, 23.51], [0.543, 8.311, 19.352], [0.915, 0.822, 14.316], [5.654, 5.47, 21.553], [3.125, 5.465, 21.748], [2.799, 0.214, 23.558], [0.276, 9.133, 17.522], [6.903, 1.964, 23.136], [9.479, 5.383, 18.642], [8.376, 5.466, 21.748], [6.904, 8.964, 23.136], [10.291, 2.712, 11.923], [5.966, 0.351, 16.531], [6.743, 1.466, 19.002], [8.048, 7.214, 23.56], [5.608, 3.718, 23.508], [5.652, 1.968, 21.551], [3.916, 3.288, 13.622], [1.654, 8.963, 23.138], [5.437, 6.86, 16.23], [3.887, 4.725, 15.068], [1.654, 5.464, 23.138], [4.24, 7.216, 22.037], [10.185, 3.928, 17.438], [2.902, 1.695, 14.521], [1.653, 1.964, 23.136], [0.358, 0.218, 23.509], [4.237, 2.347, 17.696], [9.491, 3.715, 22.036], [9.49, 7.217, 22.036], [0.357, 7.22, 23.512], [0.403, 1.969, 21.552], [9.162, 5.786, 11.468], [1.962, 9.851, 19.199], [9.138, 8.685, 13.719], [7.318, 6.445, 15.73], [3.126, 8.964, 21.748], [9.038, 3.728, 19.866], [8.587, 1.81, 19.391], [8.049, 0.214, 23.559], [7.785, 8.539, 15.25], [3.667, 8.676, 19.039], [2.192, 7.468, 20.044], [2.798, 7.212, 23.561], [3.125, 1.967, 21.747], [7.094, 6.711, 19.396], [8.375, 8.966, 21.748], [8.023, 10.392, 16.266], [2.8, 3.714, 23.562], [4.154, 3.918, 19.936], [9.489, 0.216, 22.035], [4.457, 9.874, 14.44], [2.564, 5.554, 19.312], [3.624, 10.342, 17.328], [4.239, 0.216, 22.035], [5.607, 0.219, 23.509], [0.405, 5.47, 21.554], [8.376, 1.966, 21.746], [5.607, 7.218, 23.512], [7.476, 8.593, 19.605], [0.404, 8.968, 21.552], [1.909, 10.192, 15.538], [8.057, 9.322, 17.918], [6.904, 5.464, 23.138], [5.654, 8.968, 21.553], [4.393, 6.798, 19.778], [1.664, 3.799, 19.537], [8.05, 3.714, 23.56], [2.975, 2.359, 19.322], [1.131, 9.108, 11.838], [9.255, 0.068, 19.99], [1.6, 10.298, 17.392], [9.67, 10.189, 15.039], [0.06, 10.187, 12.814], [5.346, 0.577, 18.31], [4.111, 0.644, 15.622], [8.304, 6.456, 13.856], [4.914, 3.934, 16.761], [5.736, 5.495, 19.564], [6.042, 4.469, 18.05], [5.634, 9.263, 18.872], [3.705, 6.561, 16.078], [3.209, 7.5, 14.555], [6.882, 2.927, 14.371], [4.719, 4.445, 12.096], [5.141, 2.492, 15.244], [3.493, 5.096, 17.497], [8.587, 6.199, 17.115], [0.728, 6.286, 18.533], [4.093, 0.569, 19.827], [9.204, 1.48, 17.456], [6.712, 4.472, 15.461]]}, "structure_after_r2SCAN": {"cell_angstrom": [10.5, 10.5, 29.0], "elements": "O Si Si O O Si Si O O Si O O Si O O O O O Si O O O O O O O O O Si O O Si O O O Si Si O O O Si O O O Si O O Si O O Si Si Si O Si O O O O Si O O Si Si Si O Si Si O O O O O O Hf O Hf Hf O O O O Hf Hf O Hf O O O O O O Hf Hf O O Hf Hf O O Hf O O Hf Hf O O O O Hf Hf O O Hf O O Hf O O O O O Hf O O Hf O Hf O Hf O O O O Hf O O O Hf O O O O Hf Ga O Ti O O Ti Ti O Ti Ga O O Ti O Ti O O O O O O O O", "tags": "01110100000101101000111101010101000000001111011110100011100101011101100111221122212122111222121122112212222111121121112212121211122222121122112111111111111111111111111", "positions_angstrom": [[0.079, 10.281, 7.791], [9.121, 2.074, 10.919], [5.287, 5.1, 10.794], [1.092, 3.669, 9.963], [1.404, 2.57, 7.587], [6.985, 3.212, 9.233], [5.028, 10.358, 7.155], [2.867, 2.865, 5.477], [10.083, 4.404, 7.81], [9.795, 4.608, 6.199], [2.537, 8.238, 8.559], [8.486, 3.11, 9.833], [1.362, 2.436, 5.965], [7.628, 8.534, 12.25], [6.008, 10.355, 11.131], [9.0, 10.304, 5.632], [7.631, 3.948, 12.761], [5.268, 10.115, 8.734], [1.043, 3.939, 8.387], [8.203, 4.44, 5.848], [8.092, 9.572, 9.456], [4.974, 7.895, 12.61], [2.281, 2.756, 12.236], [0.507, 9.102, 10.023], [4.459, 1.349, 6.851], [1.164, 1.553, 17.537], [0.972, 0.906, 5.575], [2.695, 9.189, 12.334], [0.024, 10.211, 6.153], [0.966, 5.0, 12.273], [4.045, 9.175, 6.622], [6.337, 1.394, 11.472], [6.815, 3.069, 7.631], [0.403, 8.743, 5.632], [2.076, 5.134, 7.992], [9.358, 0.05, 8.843], [3.682, 5.298, 8.214], [0.218, 3.483, 5.438], [10.279, 6.094, 5.749], [7.656, 1.917, 5.512], [3.71, 8.548, 13.412], [0.11, 2.233, 15.196], [6.512, 6.134, 11.693], [5.565, 2.023, 12.74], [0.621, 7.326, 6.372], [4.064, 5.523, 9.799], [7.936, 1.41, 11.785], [6.457, 9.597, 9.74], [6.082, 8.064, 10.141], [2.228, 7.192, 6.161], [7.949, 5.455, 12.43], [4.264, 2.882, 6.323], [7.805, 0.562, 6.377], [8.265, 0.832, 7.922], [10.375, 2.342, 16.78], [6.077, 2.131, 10.035], [6.403, 4.629, 9.732], [6.435, 10.212, 6.373], [4.238, 3.925, 7.58], [0.173, 6.238, 11.62], [4.31, 6.599, 7.46], [1.028, 6.642, 10.299], [3.308, 7.849, 7.17], [1.068, 3.53, 11.579], [1.096, 7.857, 9.201], [9.906, 0.992, 10.015], [7.058, 3.302, 6.06], [6.289, 7.831, 11.729], [0.114, 7.559, 12.586], [5.545, 3.432, 5.443], [0.199, 7.421, 7.957], [7.697, 1.65, 14.917], [9.203, 7.279, 19.674], [2.912, 7.62, 17.217], [4.12, 3.574, 21.788], [0.238, 3.577, 23.262], [0.401, 8.171, 19.094], [0.817, 0.794, 14.11], [5.536, 5.329, 21.305], [3.006, 5.324, 21.5], [2.68, 0.073, 23.311], [0.139, 8.974, 17.252], [6.784, 1.823, 22.888], [9.353, 5.262, 18.437], [8.257, 5.324, 21.5], [6.785, 8.823, 22.889], [10.208, 2.699, 11.935], [5.841, 0.271, 16.331], [6.629, 1.317, 18.788], [7.929, 7.072, 23.312], [5.489, 3.577, 23.26], [5.533, 1.827, 21.303], [3.823, 3.209, 13.514], [1.535, 8.822, 22.89], [5.283, 6.804, 16.037], [3.726, 4.641, 14.919], [1.534, 5.323, 22.891], [4.121, 7.074, 21.79], [10.048, 3.823, 17.226], [2.82, 1.606, 14.396], [1.534, 1.823, 22.888], [0.239, 0.077, 23.262], [4.089, 2.229, 17.496], [9.372, 3.574, 21.788], [9.371, 7.076, 21.789], [0.238, 7.078, 23.264], [0.284, 1.828, 21.305], [9.135, 5.762, 11.356], [1.803, 9.725, 18.946], [9.048, 8.649, 13.599], [7.183, 6.423, 15.563], [3.007, 8.823, 21.5], [8.903, 3.599, 19.638], [8.462, 1.687, 19.188], [7.93, 0.073, 23.311], [7.661, 8.492, 15.079], [3.52, 8.568, 18.836], [2.044, 7.349, 19.822], [2.679, 7.071, 23.313], [3.006, 1.826, 21.499], [6.934, 6.612, 19.172], [8.256, 8.825, 21.5], [7.904, 10.332, 16.102], [2.68, 3.573, 23.314], [4.005, 3.774, 19.704], [9.37, 0.075, 21.787], [4.379, 9.76, 14.274], [2.411, 5.421, 19.134], [3.493, 10.233, 17.095], [4.12, 0.075, 21.788], [5.488, 0.078, 23.261], [0.286, 5.328, 21.306], [8.257, 1.825, 21.498], [5.488, 7.077, 23.264], [7.331, 8.484, 19.39], [0.285, 8.827, 21.304], [1.745, 10.076, 15.289], [7.927, 9.212, 17.707], [6.785, 5.323, 22.89], [5.535, 8.827, 21.306], [4.248, 6.677, 19.549], [1.51, 3.653, 19.296], [7.93, 3.573, 23.313], [2.809, 2.217, 19.113], [1.024, 9.09, 11.749], [9.121, -0.071, 19.748], [1.45, 10.15, 17.131], [9.54, 10.175, 14.872], [-0.089, 10.178, 12.643], [5.213, 0.454, 18.112], [4.023, 0.542, 15.45], [8.24, 6.382, 13.737], [4.76, 3.84, 16.594], [5.596, 5.384, 19.338], [5.928, 4.338, 17.852], [5.497, 9.137, 18.633], [3.557, 6.48, 15.892], [3.064, 7.406, 14.345], [6.79, 2.908, 14.22], [4.66, 4.388, 12.045], [5.054, 2.45, 15.101], [3.368, 5.017, 17.324], [8.453, 6.096, 16.921], [0.6, 6.152, 18.307], [3.943, 0.398, 19.595], [9.094, 1.374, 17.256], [6.578, 4.47, 15.24]]}, "run_times": ["melt and quench of 2 cells with the learned potential PET-MAD, 64 runs (167 atoms): 2,525 to 5,817 s each on 4 vCPUs (AMD EPYC, Intel Xeon).", "r²SCAN relaxation, 128 runs (167 atoms): 104 to 1,191 s each on 16 vCPUs (AMD EPYC, Intel Xeon).", "HSE06 single point, 4 runs (167 atoms): 773 to 1,158 s each on 16 vCPUs (Intel Xeon)."]}